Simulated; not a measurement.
{"fragment": "H", "formula": "H", "covered_by": "O*, 12 in the cell, or 11.9 a nm²", "face": "Rh(111)", "about": "Part of a network of reactions for the thermal atomic layer deposition of Rh on itself. The slab was cut from the crystal at rev-vdW-DF2's lattice (a = 3.811 Å), and is 6.6 Å thick, with its lowest 50% of atoms held. In rev-vdW-DF2's tests of this slab with Cl, CO and an adatom, a finer k-mesh than the energies' moved an energy of adsorption by up to 0.01 eV (0.6%), a wider cell (where the site was the same) by 0.04 eV (2.1%), and more held layers by 0.06 eV (3.0%), where the percentages are of those energies' mean size. The clean slab has no moment in rev-vdW-DF2, but r²SCAN+rVV10 has a magnetic state that is 3 meV an atom lower, which isn't used.", "method": "Plane-wave PAW DFT in our DFT code. rev-vdW-DF2 made the structures and vibrations, from starts that learned potentials proposed, and r²SCAN+rVV10, optB88-vdW and RPBE are single points on those structures. optB88-vdW is close kin to rev-vdW-DF2, so their agreement shows little. RPBE has no dispersion, so it binds large fragments too weakly, to the slab and to each other. A star marks what is adsorbed. Energies are electronic, with no zero-point energy unless they say so. PET-MAD ran with D3 dispersion. The slab is Rh64, with its lowest 32 atoms held, in a cell of 1.01 nm² by 20 Å, with a dipole correction. Its k-mesh is 2×2 shifted for structures and 3×3 shifted for energies, which are extrapolated from a Gaussian smearing of 0.2 eV. Each energy had a search for lower electronic states. rev-vdW-DF2's also tested for a magnet, and the other methods have spin only where it found one. In a bond or a structure the slab's atoms are marked (s) and the layer's (l), and z is from the slab's highest atom under the layer alone. Atoms count as bonded within 1.22 times the sum of their covalent radii plus 0.1 Å, and hollows of different stacking aren't told apart. Wavenumbers are with the slab held still, so by the reduced mass the stretch of a bond to one of its atoms is too low, by up to about half where that atom is much the lighter. The layer is held still too, so the stretch of a heavy atom's bond to one of its light atoms can be several times too low. The layer's copies are spectators, and whatever the equation names is added to them. Every structure has that same count, which stay whole on the slab but are arranged anew, and its energy is taken against the layer alone, as its own search arranged it, which needn't be the lowest way. What is added can squeeze the spectators into the rest of a small cell, which can cost more than on a wide face at this coverage. Only a metal atom that is added, bare or in a complex, may bond to spectators, and not if one of its ligands is their like. Any other bond to one counts as another species, and so as another step. Whether such a layer would form, or last at a process's temperature, isn't tested here.", "the_layer_alone_in_rev-vdW-DF2": {"copies_by_their_bonds": {"O to 3 Rh": 12}}, "known_errors": ["Against 9 binding energies of H, O and small molecules on Ru, Rh and Ir, derived from measurements, the mean absolute error was 0.33 eV (29% of the mean size) in rev-vdW-DF2, 0.49 (43%) in r²SCAN+rVV10, 0.33 (29%) in optB88-vdW and 0.29 (25%) in RPBE. In rev-vdW-DF2, all of them were too strong. RPBE's error is mostly that of NH₃ and two alkanes, which it binds too weakly or not at all. In rev-vdW-DF2, 7 differences between them of over 0.2 eV (0.61 on average) were 25% off, and 100% had the right sign. So rev-vdW-DF2 missed our pass mark (0.2 eV and 25%, with differences under 50% off and 85% right in sign). Trends between faces are barely tested. No measured case had a halogen, a precursor or a large ligand, or was on Mo or a compound.", "That check is of clean faces. Among spectators only two values were checked, water's binding among O on Ru and CO's barrier to burning among O on Rh (with 0.44 of a layer, against the measured 0.5), and the mean absolute error was 0.18 eV (20% of the mean size) in rev-vdW-DF2, 0.33 (37%) in r²SCAN+rVV10, 0.18 (21%) in optB88-vdW and 0.27 (30%) in RPBE. These are too few for a pass.", "A lower arrangement may exist. A fragment that is no step's reactant has seldom had such a start.", "Of 161 random states and tops on covered faces, a search twice as long from another seed found one lower by over 0.1 eV for 29 (18%), by 1.12 eV at most, and only a higher one for 25. It found one for 1 of the 2 that had none.", "In 14 random cases with no spin in the narrower cells, VASP's r²SCAN+rVV10 gave the saddles' heights over their two ends within 0.008 eV of this program's on average (1.0% of their mean size), and 0.04 eV at worst."], "search": "The learned potential PET-MAD relaxed 56 starts, and then 32 changes to the lowest. Some were set aside, as two spectators came within bonding distance (1 start). Another learned potential relaxed the lowest again. DFT relaxed 5 of the proposed structures.", "reaction": "0.5 H2(g) → H*", "its_energy_eV": {"covered": {"rev-vdW-DF2": -0.12, "r²SCAN+rVV10": -0.25, "optB88-vdW": -0.07, "RPBE": -0.04, "range": "0.21 eV, 175% of their mean size (0.18 eV without RPBE)", "signs": "agree"}, "clean": {"rev-vdW-DF2": -0.52, "r²SCAN+rVV10": -0.64, "optB88-vdW": -0.46, "RPBE": -0.37}}, "rise_from_the_clean_face_eV": {"rev-vdW-DF2": 0.4, "r²SCAN+rVV10": 0.39, "optB88-vdW": 0.39, "RPBE": 0.33, "range": "0.07 eV, 19% of their mean size (0.01 eV without RPBE)", "signs": "agree"}, "in_rev-vdW-DF2": {"bonded": "H to 3 Rh", "bonded_on_the_clean_face": "H to 3 Rh", "bonds_to_the_slab_Å": {"H1–Rh(s)": [1.8, 1.82, 1.84]}, "bader_charge_e": -0.08, "work_function_eV": {"the_layer_alone": 6.73, "with_it": 6.64}, "wavenumbers_cm-1": "778 880 1211", "to_the_nearest_spectators_Å": ["H1–O(l) 2.63", "H1–O(l) 2.63", "H1–O(l) 2.64"], "structure_Å": "H1 0.00 0.00 0.85; Rh(s) -0.06 -1.57 -0.07; Rh(s) -1.36 0.76 -0.07; Rh(s) 1.32 0.77 -0.18; O(l) -1.24 2.29 1.17; O(l) 2.61 0.08 1.15; O(l) 1.27 -2.29 1.19"}, "run_times": ["a search for a fragment's layers with the learned potential PET-MAD (84 atoms): 712 s on 16 vCPUs (AMD EPYC).", "anneals by molecular dynamics, and relaxations with a learned potential, and not DFT (76 atoms): 110 s on one shared H100.", "relaxations with a learned potential, and not DFT, 2 runs (76 to 77 atoms): 1 s each on one shared H100.", "rev-vdW-DF2 relaxation of a slab in our DFT code, 9 runs (76 to 77 atoms): 27 to 44 s each on 16 vCPUs (AMD EPYC).", "rev-vdW-DF2 single point on a slab in our DFT code, with a search for lower electronic states, 4 runs (76 to 77 atoms): 17 to 227 s each on 16 vCPUs (AMD EPYC).", "a search for a fragment's poses with the learned potential PET-MAD (65 atoms): 43 s on 16 vCPUs (AMD EPYC).", "a search for a fragment's poses among spectators with the learned potential PET-MAD (77 atoms): 77 s on 16 vCPUs (AMD EPYC).", "r²SCAN+rVV10 single point on a slab in our DFT code, with a search for lower electronic states, 2 runs (76 to 77 atoms): 105 to 136 s each on 16 vCPUs (AMD EPYC).", "optB88-vdW single point on a slab in our DFT code, with a search for lower electronic states, 2 runs (76 to 77 atoms): 33 to 37 s each on 16 vCPUs (AMD EPYC).", "RPBE single point on a slab in our DFT code, with a search for lower electronic states, 2 runs (76 to 77 atoms): 29 to 41 s each on 16 vCPUs (AMD EPYC).", "rev-vdW-DF2 force constants of an adsorbate by finite differences in our DFT code (77 atoms): 60 s on 16 vCPUs (AMD EPYC)."]}